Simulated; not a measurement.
{"formula": "RbH2AsO4", "space_group": "Fdd2", "property": "electric field gradients and quadrupole couplings", "method": {"name": "r²SCAN", "program": "dft", "known_error": "In our tests on 74 crystals, 83 quadrupole couplings of various elements lay typically 10% from the measured ones, and within 25% four times in five, though small ones can be far off."}, "notes": ["The gradients are for atoms at rest. Vzz is the tensor's principal value of largest size. A coupling is the size of eQVzz/h, for the isotope's tabulated quadrupole moment Q (Stone, IAEA, INDC(NDS)-0833, 2021). A site's number counts its element's sites in the structure's order.", "Our tests had no ²H. Where water or a CH₃, NH₃ or NH₄ group turns, a measured coupling is an average, and can be far smaller.", "The remaining notes are on the crystal's structure and ground state.", "The gap in r²SCAN is typically 20 to 30% too narrow, by our tests."], "caution": "Some of these results are doubtful; see the notes after them.", "values": {"sites": {"Rb": {"Vzz_1e21_V_per_m2": 1.83, "asymmetry": 0.84, "isotope": "87Rb", "quadrupole_coupling_size_MHz": 5.92, "highest_NQR_line_MHz": 3.29}, "H": {"Vzz_1e21_V_per_m2": 1.95, "asymmetry": 0.14, "isotope": "2H", "quadrupole_coupling_size_MHz": 0.135, "highest_NQR_line_MHz": 0.106}, "As": {"Vzz_1e21_V_per_m2": -9.54, "asymmetry": 0.57, "Vzz_axis": "at 32° to its shortest bond (to O)", "isotope": "75As", "quadrupole_coupling_size_MHz": 71.7, "highest_NQR_line_MHz": 37.8}, "O1": {"Vzz_1e21_V_per_m2": 13.4, "asymmetry": 0.2, "isotope": "17O", "quadrupole_coupling_size_MHz": 8.32, "highest_NQR_line_MHz": 2.48}, "O2": {"Vzz_1e21_V_per_m2": 11.9, "asymmetry": 0.91, "isotope": "17O", "quadrupole_coupling_size_MHz": 7.36, "highest_NQR_line_MHz": 1.97}}}, "structure": {"cell": {"a": 11.002, "b": 11.185, "c": 7.453}, "sites": [["Rb", "8a", 0, 0, 0], ["H", "16b", 0.0665, 0.2154, 0.631], ["As", "8a", 0, 0, 0.5191], ["O", "16b", 0.0329, 0.3781, 0.1368], ["O", "16b", 0.1302, 0.2826, 0.6259]], "relaxed_in": "r²SCAN", "starting_structure": "a calculated one from the Open Quantum Materials Database"}, "ground_state": {"method": "r²SCAN", "program": "dft", "energy_above_hull_meV_per_atom": 0, "magnetic_order": "none"}, "notes_on_the_results": {"notes": ["By Löwdin's projections, As's p orbital along the axis of Vzz holds 0.64 electrons, and the two across it 0.67 each on average. These counts move charge from anions to cations, so they compare only between sites with like neighbours, and to about 0.03 electron. In our tests an imbalance of under 0.2 electron followed the gradient poorly.", "Where the asymmetry is near 1, Vzz's sign and axis say little."]}, "run_times": {"this_property": ["r²SCAN single point with electric field gradients (16 atoms, 192 k-points): 27 s on 4 vCPUs (Intel Xeon).", "r²SCAN single point (16 atoms, 192 k-points): 40 s on 4 vCPUs (Intel Xeon).", "Together these used 4.5 vCPU-minutes."]}}